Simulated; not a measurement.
{"formula": "Sr2Ag3ZnIn4", "space_group": "P-4m2", "property": "relaxed structure and formation energy", "method": {"name": "r²SCAN", "program": "dft", "known_error": "On alloys and other crystals with few anions or none in our tests, it missed measured formation enthalpies by 0.05 eV per atom and volumes by 1.5% on average. Its competing phases and elements may have used any of our builds. Put on one zero, their energies agreed within 0.13 meV per atom in nine of ten, but about one magnetic run in fifty ended in another state."}, "notes": ["A learned potential took the relaxation's first steps, and DFT finished it. No distortion of lower symmetry was looked for, except any that an order of spins or orbitals brings, so the crystal may be unstable against one.", "The hull is built from a list of measured and predicted phases of these elements, in the same method. Most of those were relaxed by a learned potential and then loosely by DFT, which in a few left the potential's cell as it was.", "In our tests the cohesive energies of 22 transition metals missed by 0.4 eV per atom on average, and a compound carries its elements' errors in proportion.", "The states at the Fermi level are averaged over about 0.1 eV.", "A label such as Ag1 counts that element's sites, in the structure's order.", "The formation energy is relative to fcc Sr (ferromagnetic in r²SCAN, unlike the real metal; the moments lower that metal by about 8 meV per Sr atom), fcc Ag, hcp Zn and tetragonal In.", "Our list of phases has no other structure of this formula, so none was compared."], "structure": {"cell": {"a": 4.661, "c": 11.557}, "sites": [["Sr", "2g", 0, 0.5, 0.2434], ["Ag", "1a", 0, 0, 0], ["Ag", "2g", 0, 0.5, 0.6385], ["Zn", "1b", 0.5, 0.5, 0], ["In", "1c", 0.5, 0.5, 0.5], ["In", "1d", 0, 0, 0.5], ["In", "2g", 0, 0.5, 0.8746]], "relaxed_in": "r²SCAN", "before_relaxation": {"source": "a calculated one from the Alexandria database", "space_group": "P-4m2", "cell": {"a": 4.673, "c": 11.797}, "sites": [["Sr", "2g", 0, 0.5, 0.2449], ["Ag", "1a", 0, 0, 0], ["Ag", "2g", 0, 0.5, 0.6399], ["Zn", "1b", 0.5, 0.5, 0], ["In", "1c", 0.5, 0.5, 0.5], ["In", "1d", 0, 0, 0.5], ["In", "2g", 0, 0.5, 0.8724]]}}, "values": {"formation_energy_eV_per_atom": -0.339, "energy_above_hull_meV_per_atom": 47, "cohesive_energy_eV_per_atom": 2.67, "band_gap_eV": 0.0, "states_at_fermi_level_per_eV_per_atom": 0.45, "unenhanced_sommerfeld_coefficient_mJ_per_K2_per_mol_of_atoms": 1.06, "density_g_per_cm3": 6.77, "volume_Å3_per_atom": 25.1, "magnetic_order": "none", "dimensions_of_bonding": 3, "is_polar": false, "nearest_neighbours_Å": {"Ag–In": 2.73, "Zn–In": 2.74, "Sr–In": 3.57}, "neighbours": {"Sr": "8 In (4 at 3.57 and 4 at 3.77 Å), 6 Ag (4 at 3.57 and 2 at 3.65 Å) and 2 Zn at 3.65 Å", "Ag1": "4 In at 2.74 Å, 4 Zn at 3.30 Å and 4 Sr at 3.65 Å [distorted cuboctahedron]", "Ag2": "5 In (1 at 2.73 and 4 at 2.83 Å) and 4 Sr at 3.57 Å", "Zn": "4 In at 2.74 Å, 4 Ag at 3.30 Å and 4 Sr at 3.65 Å [distorted cuboctahedron]", "In1 and In2": "4 Ag at 2.83 Å, 4 In at 3.30 Å and 4 Sr at 3.77 Å [distorted cuboctahedron]", "In3": "3 Ag (1 at 2.73 and 2 at 2.74 Å), 2 Zn at 2.74 Å and 4 Sr at 3.57 Å"}, "lowest_mixture_of_other_formulas": [{"formula": "SrIn2", "space_group": "P6_3/mmc", "share_of_atoms": 0.577, "formation_energy_eV_per_atom": -0.621, "structure_is_from": "the Materials Project"}, {"formula": "Ag", "share_of_atoms": 0.19}, {"formula": "Ag7In", "space_group": "Fm-3m", "share_of_atoms": 0.126, "formation_energy_eV_per_atom": -0.032, "structure_is_from": "Alexandria"}, {"formula": "Sr4Zn51", "space_group": "R-3", "share_of_atoms": 0.108, "formation_energy_eV_per_atom": -0.219, "structure_is_from": "the Materials Project"}], "energy_above_that_mixture_meV_per_atom": 47}, "notes_on_the_results": {"notes": ["No lower state came from starting with parallel spins."]}, "run_times": {"relaxation_and_ground_state": ["The learned potential PET-MAD, first guess at the structure, which DFT may not use (10 atoms): 18 s on 4 vCPUs (AMD EPYC).", "r²SCAN single point, 5 runs (10 atoms): from 12 s (128 k-points, light settings) to 27 s (384 k-points) on 4 vCPUs (AMD EPYC), summing to 95 s.", "r²SCAN relaxation (10 atoms, 144 k-points, 4 steps): 21 s on 4 vCPUs (AMD EPYC).", "r²SCAN single point with band energies (10 atoms, 196 k-points, bands at 101 k-points): 18 s on 16 vCPUs (AMD EPYC).", "Together these used 14 vCPU-minutes."]}}